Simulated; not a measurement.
{"formula": "CeCuOS", "space_group": "P4/nmm", "property": "lattice thermal conductivity", "of": {"temperature_K": 600}, "method": {"name": "the phonons' Boltzmann equation with three-phonon, four-phonon and isotope scattering but none by spins, and wave-like tunnelling between branches, on forces from r²SCAN", "program": "The DFT code, phono3py 4.13 and FourPhonon 1.3, with our own scripts for the force constants", "known_error": "In our tests near 300 K, some in PBEsol, crystals that were too anharmonic for this method or had imaginary modes came out at 0.3 to 4 times the measured value."}, "notes": ["The crystal is taken as perfectly ordered, and any mixing of its elements on one kind of site, as in a solid solution, would usually lower the conductivity, and greatly if their masses differ widely.", "Wavevectors q are in the reciprocal axes of the conventional cell.", "The remaining notes are on the crystal's structure and ground state.", "r²SCAN leaves the 4f electron of trivalent Ce at the Fermi level, which can make an insulator a metal. A partly filled 4f shell has several states in r²SCAN, and a calculation can end in one that is up to 0.1 eV per atom above the lowest. r²SCAN binds monovalent Cu in oxides too weakly against divalent Cu and the metal, by about 0.1 eV for each Cu atom in our test against measurement. So it makes Cu₂O unstable against CuO and Cu, though the real one is stable.", "Beside the open 4f shell of trivalent Ce, Eu or Yb, the gap in r²SCAN usually opens at the 4f levels, and was 4 to 8 times too narrow in our tests on five oxides.", "r²SCAN can choose the wrong magnetic order, or give one to a crystal that really has none."], "caution": "Some of these results are doubtful; see the notes after them.", "structure": {"origin_choice": 2, "cell": {"a": 3.939, "c": 8.476}, "sites": [["Ce", "2c", 0.25, 0.25, 0.3522], ["Cu", "2a", 0.75, 0.25, 0], ["O", "2b", 0.75, 0.25, 0.5], ["S", "2c", 0.25, 0.25, 0.8381]], "relaxed_in": "r²SCAN", "starting_structure": "a calculated one from the Materials Project"}, "values": {"conductivity_W_per_m_K": null}, "ground_state": {"method": "r²SCAN", "program": "dft", "energy_above_hull_meV_per_atom": 47, "magnetic_order": "ferromagnetic", "kind_of_order_is_decided_in_this_method": false}, "notes_on_the_results": {"notes": ["The conductivity isn't settled, since at 600 K the calculated widths of its phonons are on average 26.1% of their frequencies, counting none as over 100%, and we trust this perturbation theory only up to 8%. Without four-phonon scattering, whose calculated rates are unsure once they are so high, the mean width would be 12.4%. The fitted force constants give no imaginary phonon.", "The solution itself came to 1.42 W/(m K), as a mean over directions. That and the figures below may be far off, and count as no values. In our tests, crystals that were too anharmonic mostly came out at 0.4 to 0.9 times their measured conductivities, but CuI at 4 times. The force constants were fitted to the forces in 48 randomly displaced supercells, without the long-range forces of Born charges, for which the crystal's gap in r²SCAN is too narrow.", "By direction, the solution came to 1.81 W/(m K) in the plane of a and b, and 0.63 along c.", "The forces are those of the ferromagnetic state that was calculated, at 0 K. Its spins then have less symmetry than the crystal, so the fit averages the force constants over their domains, and misses the harmonic forces by 3.9%. Heat that the spins carry is left out, and so is their scattering of phonons. That scattering would lower the lattice's part, above all where the spins are disordered. In our test at 300 K, MnF₂, MnO and MnTe, and NiO and Fe₂O₃ with a U, came out at 0.7 to 1.4 times their measured conductivities, but Cr₂O₃ at 3.4 times.", "The heat capacity is 2.45 MJ/(m³ K). In displacements as large as classical thermal motion's, the cubic forces are 26% of the harmonic ones. The strongest bonds set that figure, which says little of a loosely held atom. Over all the modes, most of which carry little heat, the phonons' widths are on average 26.1% of their frequencies, and would be 12.4% without four-phonon scattering. Four-phonon collisions make 23% of the scattering of those that carry the heat.", "Half of the heat is carried by phonons below 127 cm⁻¹, and nine tenths below 419, in a spectrum that reaches 531. Half is carried by free paths of over 1.5 nm, in modes that hold 4.5% of the heat capacity. Half is carried by phonons that are faster than 3.1 km/s, and half by those that live longer than 0.48 ps. These medians follow whichever modes still carry the heat, so more scattering can raise them. Those figures are of the mean over directions. In the worst one, half of the heat is carried by modes that hold 0.05% of the heat capacity, and the carriers' velocities have a median component that way of 2.0 km/s, and their lifetimes a median of 8.8 ps. In the best, those are 3.6%, 2.6 km/s and 0.34 ps.", "By frequency, in steps of 50 cm⁻¹ from zero, the shares of the heat are 35, 8, 9, 3, 2, 4, 12, 15, 6 and 5%, with 1% above 500. By branch, counted from the lowest at each wavevector, the first 6 carry 11, 11, 18, 1, 1 and 0%, and the other 18 together 59%.", "These are the 8 modes with the largest shares of the heat on this mesh of 1,183 wavevectors, each with its number of equivalent wavevectors, its frequency, speed and lifetime, and their joint share: branch 3 at q = (1/13, 0, 0), ×4, 33 cm⁻¹, 4.9 km/s, 13 ps, 5.5%; branch 3 at q = (0, 0, 1/7), ×2, 24 cm⁻¹, 4.1 km/s, 34 ps, 4.3%; branch 3 at q = (1/13, 0, 1/7), ×8, 39 cm⁻¹, 4.3 km/s, 6.5 ps, 3.5%; branch 1 at q = (1/13, 0, 1/7), ×8, 21 cm⁻¹, 2.3 km/s, 17 ps, 2.7%; branch 3 at q = (1/13, 1/13, 0), ×4, 42 cm⁻¹, 3.9 km/s, 5.0 ps, 1.2%; branch 3 at q = (1/13, 1/13, 1/7), ×8, 47 cm⁻¹, 3.8 km/s, 3.2 ps, 1.2%; branch 2 at q = (1/13, 1/13, 1/7), ×8, 30 cm⁻¹, 2.6 km/s, 6.5 ps, 1.1%; branch 21 at q = (2/13, 1/13, 3/7), ×16, 352 cm⁻¹, 8.8 km/s, 0.35 ps, 1.0%. The modes nearest Γ also stand for the longer waves that the mesh misses, so their shares, and those of the lowest frequencies, depend on the mesh. The four-phonon rates are sampled at random, so the lifetime and share of a mode that is scattered mostly that way can be far off.", "It would be 44% higher without four-phonon scattering, the same with one isotope of each element, and 1% lower by relaxation times, which treat every collision as resisting the flow. Tunnelling between modes gives 18% of it, or 0.25 W/(m K), which is left out of the shares of the heat above. Our own correction for the longest sound waves, which phono3py's mesh samples poorly, gives 7% of the conductivity. In grains of 100 nm, whose walls scatter every phonon, it is 1.29 W/(m K), or 91% as much. That includes 0.25 W/(m K) of tunnelling, which was calculated again with the walls' scattering added to the modes' widths. Of the heat in those grains, tunnelling aside, half is carried below 195 cm⁻¹ and nine tenths below 425, and the lowest three branches carry 33%. With tunnelling, the conductivity within such a grain is 1.70 W/(m K) along a, 1.70 along b and 0.49 along c. Tunnelling isn't calculated again for the mean values without four-phonon scattering and with one isotope of each element, but is held at 0.25 W/(m K).", "By the fitted force constants, the lowest optical mode at Γ is 61 cm⁻¹, moving the atoms mostly perpendicular to c, with 58% of its kinetic energy on Cu and 35% on Ce; and the lowest mode of the waves that double the cell, at Z, is 33 cm⁻¹, moving the atoms mostly perpendicular to c, with 91% of its kinetic energy on Ce. Under 40 cm⁻¹ the fit can be off by tens of cm⁻¹, and can hide a weak instability. A mode can be low because its atoms are heavy, so these shares needn't show which atom is held most loosely.", "At 600 K its phonons are strongly damped. Heat then also shifts their frequencies, which is left out, and can change the value by a third or more.", "Its stability wasn't tested further by a spectrum from frozen waves.", "The remaining notes are on the crystal's structure and ground state.", "The magnetic order is undecided, since an order that lay near or below parallel spins in rougher runs has no final run on this structure.", "A distortion to a lower symmetry shifts atoms by up to 0.02 Å, which is averaged out in the structure that is given."]}, "run_times": {"this_property": ["Drawing of randomly displaced supercells: 1 s on 4 vCPUs (AMD EPYC).", "r²SCAN single point, 51 runs (spin-polarised): from 3.6 min (48 atoms, 3×3×3 k-mesh) to 22 min (80 atoms, 40 k-points) on 16 vCPUs (AMD EPYC), summing to 9.3 h.", "r²SCAN single point, with its SCF unconverged, 2 runs (80 atoms, 40 k-points, spin-polarised): 4.8 to 5.3 h each on 16 vCPUs (AMD EPYC).", "r²SCAN single point, out of memory (80 atoms, 40 k-points, spin-polarised): 1 s on 32 vCPUs (Intel Xeon).", "phono3py and FourPhonon, phonon Boltzmann transport with three-phonon scattering and randomly sampled four-phonon processes, after a fit of force constants to given forces (8 atoms, 1,183 three-phonon q-points): 2.5 min on 16 vCPUs (AMD EPYC).", "Together these used 311 vCPU-hours."]}}